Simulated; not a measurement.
{"film": "amorphous In–Ga–Zn oxide (In:Ga:Zn = 3:2:1)", "defect": "one added H", "method": "Plane-wave PAW DFT in VASP 6.6.1, with the potentials In_d, Ga_d_GW, Zn, O and H, at 450 eV, in a periodic amorphous cell of about 72 metal atoms, made self-consistent at the one k-point (¼, ¼, ¼). Each run begins with a rough one in PBEsol, which in a charged cell gives a BRMIX warning, as it starts from neutral atoms. Every run is a single point at a structure that r²SCAN relaxed in our DFT code, in a cell that a learned potential had quenched. A defect's structure is a minimum from a search about one site. It needn't be the lowest there, nor its charge the stable one. The cell has one defect for about 100 O, and a uniform background cancels any charge. Its O are matched to the perfect film's by the least movement, which also names any vacant site, and a distance from the defect is from the nearest of that site and its H. r²SCAN and LAK are meta-GGAs, and HSE06 is a screened hybrid. A quadrupole coupling, as NMR sees it, is C_Q = eQV_zz/h, where V_zz is the largest principal value in size of the electric field gradient at the nucleus, with the atoms at rest and no spin. η is that tensor's asymmetry, from 0 to 1, and near 1 the sign of C_Q means little. Q is 2.85783 for ²H, −25.58 for ¹⁷O, 772 for ¹¹⁵In, 107 for ⁷¹Ga and 122 for ⁶⁷Zn, in mb (Pyykkö, Mol. Phys. 116, 1328, 2018), the last good to 8%. The cores are frozen, so their polarisation is left out. The atoms described are any H, any hydroxyl's O, the nearest metal to any H on metal and, where electrons are trapped, the nearby metal or pair of metals whose spheres gain most s electrons in r²SCAN. Beside an H, those must also match the metals that hold the electrons in our DFT code. If that leaves no O or no metal, the most changed one is added, which is that within 4 Å whose 1s level the defect moves most, up or down. In, Ga and Zn count as bonded to O within 2.65, 2.35 and 2.5 Å, and to H within 2.45, 2.2 and 2.25, and H to O within 1.3.", "film's_making": "The film is modelled by 8 cubic, periodic and stoichiometric cells of 174 atoms, with no surface and no hydrogen of their own. A learned potential cooled each from a melt, at 10 K/ps from 1,900 to 700 K, at no pressure. r²SCAN relaxed the cells to zero pressure, though a cube keeps a shear stress of about 1 GPa, and aged them: it put a vacancy (neutral, and +2) or a proton at each O, or a hydride beside each metal atom, relaxed, undid that and relaxed again, and kept any form that was over 0.04 eV lower with no O–O or metal–metal bond. A wider search can still find lower ones. A sputtered or ALD film isn't made so, and its structure may differ.", "known_errors": "Against PySCF's r²SCAN with all electrons in 11 small molecules, the gradients at In, Ga and Zn were on average 10 to 12% too small with the usual potentials, and 2 to 4% with semicore ones, which free the next s and p shells. With either they were about 4% too small at O, and 3% too large at H. In four cells of amorphous InGaZnO₄, semicore potentials raised In's by 10%, Ga's by 9% and Zn's by 4%. No value here is corrected for that. In five defects' cells with the usual potentials, a cutoff of 600 eV or four k-points moved an element's in r²SCAN by under 1% on average. No larger cell was tried, and no second code has repeated a film.", "lab_check": "Against seven measured couplings of Zn, Ga and O in crystalline oxides and hydroxides, r²SCAN's median miss was 20%, which misses our bar of 15%, LAK's 20% and HSE06's 18%. r²SCAN's were 20 to 26% too small at three Ga, 43% at the one Zn, and up to 17% too large at three O. With semicore potentials, which we tried afterwards, its median miss was 18%. We found none at In or H, or in a film.", "series": "Quadrupole couplings: added H atoms in amorphous In–Ga–Zn oxide (In:Ga:Zn = 3:2:1)", "cell": {"name": "cell 7, site 80", "atoms_with_no_defect": "In36 Ga24 Zn12 O102", "side_Å": 13.07, "film's_density_g/cm³": 6.15}, "charge": "−1", "hydrogen_is": "a hydroxyl", "atoms_within_4_Å_of_the_defect_or_described_below,_by_their_numbers_in_this_cell,_xyz_in_Å": "H 174: 0.00 0.00 0.00; O 91: -0.88 0.25 -0.43; O 121: 1.33 -0.29 0.84; Ga 38: -2.19 -1.00 0.34; O 163: -1.37 -0.61 2.08; In 15: -0.91 2.46 -0.67; Ga 46: 2.28 1.43 0.75; O 80: 1.28 2.61 -0.36; O 85: 2.70 0.37 -1.12; Ga 50: 2.66 -1.33 -0.23; Ga 39: 1.24 -1.48 2.29; In 6: -1.63 -0.03 -2.65; O 164: -0.32 1.71 -2.67; O 108: 1.68 -2.40 -1.33; O 156: -2.39 -1.66 -1.56; In 23: -1.86 1.34 2.53; O 137: -1.23 2.90 1.33; In 5: 1.96 1.73 -2.49; O 111: -2.15 -2.80 0.81; O 90: -3.64 0.15 0.68; O 145: -2.95 1.47 -1.81; Zn 60: 0.72 -2.37 -3.01; O 151: 2.82 -2.23 1.55; O 141: 0.15 -2.83 2.77; In 4: 1.51 1.72 3.29", "about_this_form": ["Its H is bonded as at charge +1, and metals nearby trap the two further electrons. Except in Ga-rich films with no In, such forms nearly always lie over their site's form at +1 in HSE06, even with the Fermi level at the conduction edge."], "nuclei": [{"nucleus": "²H of atom 174", "is": "a hydroxyl's H", "neighbours_(and_how_many_O_each_metal_has)": "nearest O at 1.007 and 1.60 Å; its O has Ga at 1.97 Å (5 O), In at 2.22 Å (6 O), In at 2.36 Å (6 O)", "C_Q_MHz": {"r²SCAN": 0.177, "LAK": 0.174, "HSE06": 0.176}, "η": {"r²SCAN": 0.1, "LAK": 0.11, "HSE06": 0.1}}, {"nucleus": "¹⁷O of atom 91", "is": "a hydroxyl's O", "neighbours_(and_how_many_O_each_metal_has)": "Ga at 1.97 Å (5 O), In at 2.22 Å (6 O), In at 2.36 Å (6 O); H at 1.007 Å", "from_the_defect_Å": 1.01, "in_the_perfect_film": "Ga at 1.85 Å (5 O), In at 2.11 Å (6 O), In at 2.20 Å (6 O)", "moved_from_there_Å": 0.18, "in_the_perfect_film_in_r²SCAN": {"C_Q_MHz": -3.79, "η": 0.78}, "C_Q_MHz": {"r²SCAN": 4.34, "LAK": 4.3, "HSE06": 4.44}, "η": {"r²SCAN": 0.81, "LAK": 0.94, "HSE06": 0.78}}, {"nucleus": "¹¹⁵In of atom 4", "is": "a metal with a share of the trapped electrons", "neighbours": "O at 2.15, 2.24 and 2.32 Å; nearest metal Ga at 2.67 Å", "from_the_defect_Å": 4.01, "in_the_perfect_film": "O at 2.04, 2.11, 2.26, 2.31, 2.36 and 2.44 Å; nearest metal In at 2.94 Å", "moved_from_there_Å": 0.48, "s_electrons_gained_in_r²SCAN": 0.26, "in_the_perfect_film_in_r²SCAN": {"C_Q_MHz": -324, "η": 0.39}, "C_Q_MHz": {"r²SCAN": -422, "LAK": -434, "HSE06": -448}, "η": {"r²SCAN": 0.48, "LAK": 0.46, "HSE06": 0.46}}], "other_atoms_within_4_Å": {"columns": "the atom (and its neighbours), its distance from the defect in Å, C_Q in MHz in the perfect film in r²SCAN, the same here in r²SCAN, LAK and HSE06, and η here in r²SCAN", "rows": ["O 121 (Ga3, was InGa2) 1.60 6.07 -3.17 -3.04 -3.24 0.31", "Ga 38 (5 O) 2.43 -26.9 -14.7 -14.7 -15.4 0.80", "O 163 (In2Ga, was In2Ga2) 2.57 -2.23 3.16 2.98 3.32 0.86", "In 15 (6 O) 2.71 -199 -234 -232 -248 0.85", "Ga 46 (4 O) 2.79 -25.9 -12.6 12.5 -13.3 0.97", "O 80 (In2Ga2) 2.93 3.29 2.74 2.62 2.84 0.34", "O 85 (In2Ga2) 2.94 3.10 -3.53 -3.29 -3.71 0.17", "Ga 50 (5 O, was 4 O) 2.98 22.7 12.0 12.1 12.4 0.49", "Ga 39 (4 O, was 5 O) 3.00 11.8 23.4 23.5 24.2 0.61", "In 6 (6 O) 3.11 138 223 222 234 0.19", "O 164 (In3Ga) 3.19 -1.16 1.14 1.01 1.26 0.88", "O 108 (InGaZn) 3.22 5.00 5.04 4.61 5.32 0.66", "O 156 (In3Ga) 3.30 2.70 2.53 2.30 2.72 0.65", "In 23 (5 O, was 6 O) 3.41 229 -235 -233 -250 0.90", "O 137 (In3) 3.42 5.64 5.98 5.54 6.30 0.21", "In 5 (6 O) 3.61 -162 -286 -284 -301 0.25", "O 111 (In2Ga) 3.62 5.64 5.39 4.94 5.66 0.55", "O 90 (InGaZn, was In2GaZn) 3.71 3.22 3.42 3.12 3.63 0.79", "O 145 (In2GaZn) 3.76 -3.01 2.71 2.49 2.84 0.89", "Zn 60 (4 O) 3.90 -24.4 -23.3 -23.4 -24.3 0.45", "O 151 (InGa2) 3.91 5.37 2.47 2.31 2.55 0.29", "O 141 (In2Ga) 3.96 5.16 5.17 4.77 5.43 0.68"]}, "run_times": ["r²SCAN ground state, with core levels and field gradients, in VASP, 2 runs (174 to 175 atoms): 499 to 1,096 s each on 16 vCPUs (AMD EPYC, Intel Xeon).", "LAK ground state, with core levels and field gradients, in VASP (175 atoms): 698 s on 16 vCPUs (Intel Xeon).", "HSE06 ground state, with core levels and field gradients, in VASP (175 atoms): 3,313 s on 16 vCPUs (AMD EPYC)."]}